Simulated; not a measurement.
{"formula": "CsEr6CI12", "space_group": "R-3", "property": "orbital make-up of the electronic states", "method": {"name": "r²SCAN+rVV10, with Löwdin's projections of the states", "program": "our DFT code", "known_error": "In our tests on 61 crystals, our DFT code and VASP agreed within 0.05 eV on a centre and 1 point on a share nine times in ten, but another choice of orbitals often changes a share by 10 to 60% of itself, and typically moves a centre by 0.1 eV, or by 0.3 for an early metal's d and 0.7 for a metal's p."}, "notes": ["Our DFT code projects the states on free atoms' orbitals, made orthogonal by Löwdin's method, and our own script averages over energy, so counts and shares are approximate.", "A shell's centre is the mean energy of the middle 80% of its filled states, over all its element's atoms, and its marks are the means around their 10% and 90% points. Its count includes its share of the bonds, so a formally empty shell has one too.", "Energies are from the valence-band top, and states are counted down to −17 eV. A shell may have gaps between its marks, so its centre is a mean and needn't be a level. Weight in a distant band can pull a mark far out, and the centre too.", "The shares of the highest filled and the lowest empty state are means over any states that are degenerate with them. Those within 0.3 eV can differ, since a flatter band nearby can outweigh that state.", "The rest of the states lies in shells that aren't named, such as most elements' outer s, or in no orbital, as between the atoms. Most metals' empty p shells aren't projected on, so their neighbours' counts and shares take in part of that weight.", "The empty d shell of Cs isn't projected on, so the other atoms' shares take in part of that weight.", "The d shell of Er is wide enough to take in part of the neighbours' states, so its weight in the filled states can be too high.", "These states are calculated without spin–orbit coupling, which would split Cs 5p and I 5p.", "The remaining notes are on the crystal's structure and ground state.", "Er is calculated as trivalent, with its 4f electrons held in the core, so their moment and levels are left out. Its PAW file is pslibrary's, regenerated with an added f projector that was set by agreement with VASP.", "The ground state's values with spin–orbit coupling are our DFT code's without it, plus the changes that VASP finds in r²SCAN, since our DFT code can't add it with our PAW files that hold 4f electrons in the core.", "r²SCAN+rVV10 can choose the wrong magnetic order, or give one to a crystal that really has none."], "caution": "The crystal's structure or ground state is in some doubt; see the notes after the results.", "structure": {"cell": {"a": 10.992, "c": 20.319}, "sites": [["Cs", "3a", 0, 0, 0], ["Er", "18f", 0.041, 0.2014, 0.43], ["C", "3b", 0, 0, 0.5], ["I", "18f", 0.0471, 0.241, 0.6707], ["I", "18f", 0.049, 0.2362, 0.1647]], "relaxed_in": "r²SCAN+rVV10", "starting_structure": "a measured one from the Crystallography Open Database"}, "values": {"filled_shells": {"Cs 5p": {"electrons_per_atom": 6.0, "centre_eV": -9.66, "lower_mark_eV": -9.7, "upper_mark_eV": -9.6}, "Er 5d": {"electrons_per_atom": 2.1, "centre_eV": null, "lower_mark_eV": null, "upper_mark_eV": -0.1}, "C 2p": {"electrons_per_atom": 3.3, "centre_eV": -2.55, "lower_mark_eV": -3.5, "upper_mark_eV": -2.4}, "I 5p": {"electrons_per_atom": 5.3, "centre_eV": -3.69, "lower_mark_eV": -5.1, "upper_mark_eV": -2.5}}, "shares_within_0.3_eV_of_the_valence_band_top_percent": {"Er 5d": 90, "I 5p": 6, "the rest": 4}, "shares_within_0.3_eV_of_the_conduction_band_bottom_percent": {"Er 5d": 91, "I 5p": 5, "the rest": 4}, "shares_of_the_highest_filled_state_percent": {"Er 5d": 90, "I 5p": 6, "the rest": 4}, "shares_of_the_lowest_empty_state_percent": {"Er 5d": 90, "I 5p": 5, "the rest": 5}}, "ground_state": {"method": "r²SCAN+rVV10", "program": "our DFT code", "energy_above_hull_meV_per_atom": 3, "magnetic_order_without_4f_moments": "antiferromagnetic"}, "notes_on_the_results": {"notes": ["Part of Er 5d lies far down, among the s bands, which pull its lower mark down to −10.5 eV, and can pull its centre too, which comes out at −3.44 eV, so neither is given as a value.", "The highest energy at which Cs 5p holds most of the states is −9.60 eV, and the next band begins 3.80 eV above that.", "The remaining notes are on the crystal's structure and ground state.", "Where a spin is spread over several atoms, as here, the gap in r²SCAN+rVV10 was typically about half of HSE06's in our tests."]}, "run_times": {"this_property": ["Our DFT code, r²SCAN+rVV10 single point with density of states (40 atoms, 4×4×4 k-mesh, 6×6×6 k-mesh for the density of states, spin-polarised): 14 min on 16 vCPUs (AMD EPYC)."]}}